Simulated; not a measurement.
{"material": "amorphous In₇₇Ga₁₄Zr₉ oxide", "family": "amorphous oxide semiconductors", "design": {"base": "In", "second": "Zr", "second_percent": 9, "third": "Ga", "third_percent": 14, "fourth": null, "fourth_percent": 0}, "nominal_atomic_percent": {"Ga": 5.5, "In": 30.26, "O": 60.71, "Zr": 3.54}, "method": "One cell of this glass, which learned potentials quenched from the melt and DFT then relaxed. One cell's values scatter about the glass's. Springs kept the hot anions from pairing. So fast a quench leaves more disorder than a real glass has, and the composition may really crystallise or unmix. VASP then calculated the cells in r²SCAN+rVV10 at one k-point, without spin. A cell counts as relaxed if no force is over 0.15 eV/Å. A learned potential proposes how the ions follow a strain or a field, and directions in which it slides are pinned. That can leave one cell's modulus a fifth too high. The moduli are Voigt's averages, an upper bound. Neighbours are counted within 1.32 times the cation's usual distance to its three nearest anions, and their means are over the cations. The mean bond length averages each kind of bond's median. The formation energy is from the elements' crystals and molecules, whose runs had their own cutoff and k-meshes, with no correction. The electrons' responses are plain r²SCAN's. ε∞ is from our DFT code, by perturbation theory on a 3×3×3 mesh, with the cells as VASP had relaxed them. The ions' part of κ is VASP's, with Born charges from a finite field at one k-point. The spectrum is VASP's, of independent electrons on a 3×3×3 mesh, with the empty bands raised by HSE06's shift. Tauc's line is fitted where α is 30,000 to 200,000 per cm, and no gap is given where it ends well below the cells' lowest transitions. The index is at 633 nm, from our DFT code's ε∞, with that spectrum's dispersion.", "check_against_measurements": {"summary": "Against measurements on dense films and bulk glasses of oxides and oxynitrides, this method's mean error, and its root-mean-square error in a change, were: density 1% low and 5% (45 cases); Young's modulus 18% low and 21% (29 cases); index 1% high and 3% (34 cases); dielectric constant κ 3% low and 37% (76 cases); Tauc gap 13% low and 23% (31 cases, and 1 with no value). Over amorphous materials of all sorts, they were 1% high and 2% for 50 bond lengths, and 1% high and 13% for 53 coordination numbers. No formation energy or thermal conductivity was compared. Those cases had ε∞ from VASP's finite field at one k-point, so the index and κ with our DFT code's ε∞ haven't been compared with measurements.", "properties": {"density": {"bar": "met", "least_change_taken_as_resolved": "12%"}, "Young's modulus": {"bar": "missed, with an error in a change of 21% (23% among films), against a bar of 11% and 64% for predicting no change", "least_change_taken_as_resolved": "26%"}, "refractive index": {"bar": "missed, with an error in a change of 4.1% among films, against a bar of 3.5% and 19% for predicting no change", "least_change_taken_as_resolved": "7%"}, "dielectric constant κ": {"bar": "missed, with an error in a change of 37% (45% among films), against a bar of 15% and 90% for predicting no change", "least_change_taken_as_resolved": "57%"}, "mean bond length": {"bar": "missed, with an error in a change of 2.7% among films, against a bar of 2% and 22% for predicting no change", "least_change_taken_as_resolved": "4%"}, "mean coordination number": {"bar": "missed, with an error in a change of 13% (15% among films), against a bar of 10% and 69% for predicting no change", "least_change_taken_as_resolved": "17%"}}}, "atoms_in_the_cell": {"Ga": 6, "In": 30, "O": 60, "Zr": 3}, "density_g_per_cm3": 6.498, "youngs_modulus_gpa": 99.69, "mean_coordination": 5.513, "mean_bond_length_angstrom": 2.124, "formation_energy_ev_per_atom": -1.973, "static_dielectric_constant": 16.615, "refractive_index": 2.145, "bulk_modulus_gpa": 116.816, "shear_modulus_gpa": 36.711, "electronic_dielectric_constant": 4.359, "hse06_gap_between_levels_at_gamma_ev": 2.504, "failures": [], "structure_from_the_learned_potential": {"cubic_cell_side_angstrom": 10.942, "positions_angstrom": {"Ga": [[4.791, 6.507, 4.034], [9.361, 4.252, 0.046], [1.669, 9.256, 6.054], [9.776, 0.345, 1.954], [7.431, 9.576, 0.079], [0.181, 5.255, 3.694]], "In": [[5.032, 7.682, 0.018], [7.201, 9.209, 3.455], [4.946, 1.751, 3.726], [2.74, 4.226, 4.803], [1.888, 1.849, 2.991], [7.336, 0.95, 5.785], [8.117, 6.366, 4.774], [3.697, 6.596, 7.523], [4.471, 10.191, 1.847], [4.067, 1.662, 10.651], [2.04, 7.795, 2.693], [3.629, 9.907, 8.658], [1.633, 10.523, 0.402], [8.753, 3.707, 7.358], [3.037, 4.734, 1.612], [2.676, 1.718, 7.07], [4.262, 9.707, 5.061], [5.686, 4.054, 6.411], [1.691, 4.192, 9.765], [1.589, 7.582, 10.145], [7.331, 1.226, 8.894], [7.13, 2.04, 1.012], [10.571, 1.85, 9.664], [7.028, 5.852, 1.689], [8.412, 3.209, 3.889], [9.344, 9.038, 6.003], [10.674, 0.918, 5.192], [10.262, 9.725, 9.133], [9.817, 7.811, 1.53], [5.482, 4.633, 10.085]], "O": [[4.887, 4.954, 8.176], [4.91, 5.701, 0.962], [8.951, 8.606, 10.585], [8.748, 8.757, 8.004], [4.038, 2.834, 5.85], [3.811, 10.485, 10.778], [8.828, 10.702, 4.877], [9.778, 5.348, 8.116], [1.845, 5.822, 0.23], [6.001, 10.81, 4.435], [1.877, 7.705, 6.958], [8.81, 9.741, 2.072], [9.989, 7.105, 5.717], [6.202, 8.998, 9.624], [5.334, 1.245, 1.662], [1.462, 9.77, 9.372], [7.163, 6.761, 8.005], [0.206, 6.911, 2.928], [3.137, 6.041, 3.295], [7.928, 3.985, 1.261], [2.949, 10.524, 6.611], [6.794, 10.707, 7.42], [6.91, 6.315, 10.537], [4.685, 8.538, 6.972], [3.651, 3.241, 3.095], [2.356, 8.876, 4.421], [7.61, 4.766, 5.969], [0.135, 10.146, 6.401], [6.581, 2.603, 4.585], [2.286, 1.428, 0.99], [0.964, 5.155, 5.415], [3.58, 7.784, 9.378], [6.976, 2.515, 7.32], [7.656, 0.412, 10.758], [3.523, 3.687, 10.705], [10.836, 7.55, 8.891], [6.03, 2.599, 10.214], [9.333, 4.952, 3.671], [3.491, 8.394, 1.358], [3.966, 1.06, 8.602], [8.765, 3.136, 9.494], [3.488, 0.234, 3.473], [1.941, 5.449, 8.156], [1.265, 3.984, 2.911], [8.136, 7.314, 2.76], [1.299, 2.466, 8.533], [4.279, 5.656, 5.65], [9.47, 0.606, 8.441], [0.817, 8.649, 0.982], [6.231, 9.066, 1.396], [9.268, 2.391, 5.701], [7.401, 8.291, 5.464], [6.312, 5.558, 3.641], [10.551, 0.291, 0.206], [5.152, 8.289, 3.8], [8.585, 1.667, 2.47], [9.504, 6.068, 0.128], [1.534, 2.014, 5.229], [0.226, 0.573, 3.14], [0.069, 3.448, 0.013]], "Zr": [[6.638, 8.63, 7.595], [0.386, 6.288, 7.083], [8.733, 6.883, 9.237]]}}, "structure_relaxed_by_dft": {"cubic_cell_side_angstrom": 10.921, "positions_angstrom": {"Ga": [[4.775, 6.496, 4.018], [9.346, 4.248, 0.065], [1.656, 9.233, 6.076], [9.774, 0.34, 1.942], [7.422, 9.556, 0.071], [0.181, 5.247, 3.666]], "In": [[5.016, 7.663, 0.013], [7.187, 9.196, 3.444], [4.928, 1.751, 3.733], [2.735, 4.207, 4.808], [1.883, 1.847, 2.98], [7.326, 0.952, 5.77], [8.101, 6.353, 4.765], [3.693, 6.563, 7.514], [4.465, 10.156, 1.856], [4.065, 1.656, 10.644], [2.029, 7.794, 2.692], [3.657, 9.881, 8.647], [1.637, 10.507, 0.39], [8.746, 3.687, 7.351], [3.028, 4.729, 1.608], [2.688, 1.713, 7.069], [4.241, 9.696, 5.055], [5.69, 4.053, 6.386], [1.691, 4.17, 9.749], [1.58, 7.573, 10.126], [7.274, 1.217, 8.876], [7.117, 2.034, 1.017], [10.528, 1.852, 9.644], [7.02, 5.856, 1.688], [8.403, 3.205, 3.869], [9.322, 9.022, 5.989], [10.666, 0.919, 5.201], [10.253, 9.721, 9.075], [9.797, 7.806, 1.525], [5.479, 4.616, 10.069]], "O": [[4.889, 4.932, 8.16], [4.907, 5.693, 0.973], [8.946, 8.592, 10.554], [8.718, 8.743, 7.988], [4.053, 2.808, 5.838], [3.812, 10.454, 10.763], [8.822, 10.69, 4.864], [9.761, 5.327, 8.121], [1.836, 5.808, 0.222], [5.987, 10.791, 4.426], [1.872, 7.674, 6.965], [8.79, 9.723, 2.069], [9.97, 7.094, 5.712], [6.171, 8.987, 9.593], [5.329, 1.232, 1.67], [1.475, 9.757, 9.335], [7.145, 6.741, 7.968], [0.193, 6.919, 2.931], [3.11, 6.034, 3.293], [7.89, 3.985, 1.265], [2.944, 10.509, 6.608], [6.747, 10.69, 7.393], [6.907, 6.312, 10.504], [4.658, 8.508, 6.946], [3.648, 3.246, 3.091], [2.333, 8.863, 4.427], [7.615, 4.764, 5.972], [0.123, 10.135, 6.441], [6.578, 2.602, 4.566], [2.278, 1.437, 0.976], [0.952, 5.129, 5.396], [3.571, 7.751, 9.357], [6.959, 2.514, 7.303], [7.648, 0.417, 10.735], [3.525, 3.683, 10.684], [10.812, 7.53, 8.867], [6.017, 2.581, 10.199], [9.305, 4.955, 3.643], [3.479, 8.366, 1.349], [3.988, 1.062, 8.593], [8.73, 3.142, 9.495], [3.467, 0.234, 3.466], [1.947, 5.396, 8.117], [1.245, 3.964, 2.871], [8.117, 7.312, 2.766], [1.297, 2.44, 8.522], [4.275, 5.638, 5.639], [9.425, 0.623, 8.402], [0.814, 8.648, 0.981], [6.222, 9.035, 1.393], [9.272, 2.404, 5.685], [7.377, 8.281, 5.449], [6.3, 5.539, 3.639], [10.534, 0.291, 0.193], [5.132, 8.285, 3.78], [8.6, 1.681, 2.446], [9.483, 6.069, 0.146], [1.544, 2.022, 5.228], [0.236, 0.56, 3.148], [0.073, 3.434, 0.022]], "Zr": [[6.616, 8.607, 7.553], [0.384, 6.255, 7.069], [8.708, 6.868, 9.219]]}}, "run_times": ["r²SCAN response to a field in our DFT code, 4 runs (99 to 102 atoms): 27 to 30 s each on one H100."]}